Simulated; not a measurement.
{"formula": "C21H13BF2N2S", "space_group": "P-1", "property": "Bader charges", "method": {"name": "r²SCAN+rVV10, with Bader's analysis of the density", "program": "our DFT code", "known_error": "In our tests on over 100 crystals, our DFT code's and VASP's mean charges of an element differed by 0.01 e in the median, and by about 0.3 e at most, in perchlorates, where our DFT code's match a calculation with all the electrons."}, "notes": ["Sites are numbered by element in the order of the structure's list, and are given only where an element's atoms differ by 0.05 e or more.", "A Bader charge is not an oxidation state: in a salt it's usually smaller, and in an alloy it also counts how the atoms share the space.", "Our own script averages the atoms' charges, and gives any maximum of the density on a bond between two like atoms of a non-metal or metalloid to those atoms."], "caution": "The crystal's structure or ground state is in some doubt; see the notes after the results.", "values": {"mean_charges_e": {"C": 0.05, "H": 0.07, "B": 2.43, "N": -1.53, "S": 0.26, "F": -0.86}, "charges_of_unlike_sites_e": {"C1": -0.02, "C2": -0.2, "C3": 0.39, "C4": 0.03, "C5": 0.4, "C6": -0.05, "C7": 0.02, "C8": 0.35, "C9": 0.03, "C10": -0.04, "C11": -0.01, "C12": -0.02, "C13": -0.02, "C14": -0.04, "C15": -0.03, "C16": -0.02, "C17": 0.46, "C18": -0.03, "C19": -0.02, "C20": -0.04, "C21": -0.03, "H1": 0.08, "H2": 0.05, "H3": 0.06, "H4": 0.06, "H5": 0.08, "H6": 0.11, "H7": 0.07, "H8": 0.07, "H9": 0.1, "H10": 0.07, "H11": 0.13, "H12": 0.05, "H13": 0.04}, "mean_basin_volumes_Å3": {"C": 10.5, "H": 6.6, "B": 1.2, "N": 12.1, "S": 26.2, "F": 16.3}}, "structure": {"cell": {"a": 7.876, "b": 10.522, "c": 11.002, "alpha": 109.66, "beta": 109.93, "gamma": 88.89}, "sites": [["C", "2i", 0.0312, 0.3014, 0.1009], ["C", "2i", 0.0324, 0.1942, 0.9858], ["C", "2i", 0.0438, 0.1528, 0.3959], ["C", "2i", 0.0649, 0.252, 0.5236], ["C", "2i", 0.0614, 0.75, 0.4127], ["C", "2i", 0.069, 0.6647, 0.2848], ["C", "2i", 0.0843, 0.0044, 0.2084], ["C", "2i", 0.0842, 0.0302, 0.7845], ["C", "2i", 0.1148, 0.9088, 0.0914], ["C", "2i", 0.1182, 0.6963, 0.8582], ["C", "2i", 0.1648, 0.1206, 0.3226], ["C", "2i", 0.2146, 0.3623, 0.5895], ["C", "2i", 0.2248, 0.7104, 0.2732], ["C", "2i", 0.2321, 0.4446, 0.5165], ["C", "2i", 0.2631, 0.7984, 0.9317], ["C", "2i", 0.2631, 0.9038, 0.0486], ["C", "2i", 0.3112, 0.821, 0.3941], ["C", "2i", 0.3318, 0.393, 0.7263], ["C", "2i", 0.3595, 0.5579, 0.5804], ["C", "2i", 0.4608, 0.5055, 0.7889], ["C", "2i", 0.4735, 0.5889, 0.7169], ["H", "2i", 0.0313, 0.418, 0.7901], ["H", "2i", 0.1224, 0.6148, 0.7677], ["H", "2i", 0.1433, 0.3813, 0.1583], ["H", "2i", 0.1412, 0.4213, 0.4107], ["H", "2i", 0.271, 0.6719, 0.1872], ["H", "2i", 0.2964, 0.175, 0.354], ["H", "2i", 0.322, 0.3273, 0.7817], ["H", "2i", 0.376, 0.7958, 0.8964], ["H", "2i", 0.3769, 0.9818, 0.1073], ["H", "2i", 0.3695, 0.6222, 0.5236], ["H", "2i", 0.4376, 0.8815, 0.4235], ["H", "2i", 0.4302, 0.3206, 0.2335], ["H", "2i", 0.4494, 0.4712, 0.1047], ["B", "2i", 0.2771, 0.9387, 0.6297], ["N", "2i", 0.1098, 0.9432, 0.6731], ["N", "2i", 0.213, 0.8457, 0.477], ["S", "2i", 0.2089, 0.1724, 0.9175], ["F", "2i", 0.3411, 0.069, 0.6493], ["F", "2i", 0.4158, 0.8819, 0.7077]], "relaxed_in": "r²SCAN+rVV10", "starting_structure": "a measured one from the Crystallography Open Database"}, "ground_state": {"method": "r²SCAN+rVV10", "program": "our DFT code", "energy_above_hull_meV_per_atom": 197, "magnetic_order": "none"}, "notes_on_the_results": {"notes": ["The basins leave out 3% of the cell, where the density is under 0.001 electrons per bohr³.", "The remaining notes are on the crystal's structure and ground state.", "Its volume ends 6% smaller than in the measured structure from which it began. The calculation leaves out thermal and zero-point expansion.", "In our tests on crystals of molecules, so narrow a gap in r²SCAN+rVV10 was typically 25 to 40% narrower than HSE06's, which may itself be too narrow."]}, "run_times": {"this_property": ["Our DFT code, r²SCAN+rVV10 single point with Bader charges (80 atoms, 60 k-points): 52 s on 16 vCPUs (AMD EPYC)."]}}